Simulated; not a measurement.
{"formula": "V7Cr", "space_group": "I4/mmm", "property": "altermagnetism and spin splitting", "method": {"name": "r²SCAN", "program": "dft", "known_error": "Its classing of a given order agreed with a second analysis for all 137 antiferromagnets in our tests, so it is as sure as the calculated order and structure."}, "notes": ["The remaining notes are on the crystal's structure and ground state.", "r²SCAN puts the magnetic metals Cr, Fe and Co too low in energy beside many of their compounds, so one that has been made can seem unstable, most of all where that element is among its competing phases."], "caution": "The crystal's structure or ground state is in some doubt; see the notes after the results.", "values": {"is_altermagnet": false, "largest_spin_moment_within_a_sphere_μB": 0.53}, "structure": {"cell": {"a": 4.186, "c": 11.874}, "sites": [["V", "2a", 0, 0, 0], ["V", "4e", 0, 0, 0.2489], ["V", "8g", 0, 0.5, 0.1218], ["Cr", "2b", 0, 0, 0.5]], "relaxed_in": "r²SCAN", "starting_structure": "a calculated one from the Alexandria database"}, "ground_state": {"method": "r²SCAN", "program": "dft", "energy_above_hull_meV_per_atom": 17, "magnetic_order": "antiferromagnetic", "kind_of_order_is_decided_in_this_method": false}, "notes_on_the_results": {"notes": ["In the calculated order, spins are opposed in all of the V2–V2 pairs at 2.96 Å and in none at 4.19 Å. An element's sites are numbered as they come in the structure. The real crystal's pattern can be another.", "It isn't an altermagnet, since an inversion takes one spin's atoms to the other's, which makes the two spins' bands the same at every k-point. None of the orders that were searched is one.", "The remaining notes are on the crystal's structure and ground state.", "The magnetic order is undecided, since the lowest states are too close to rank with confidence. DFT often gives a metal weak moments that the real one lacks, so this one's may not be real."]}}